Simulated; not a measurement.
{"material": "amorphous Ti₈₂Al₁₈ oxide", "family": "optical oxide films and glasses", "design": {"base": "Ti", "second": "Al", "second_percent": 18, "third": null, "third_percent": 0, "fourth": null, "fourth_percent": 0}, "nominal_atomic_percent": {"Al": 6.19, "O": 65.64, "Ti": 28.18}, "method": "One cell of this glass, which learned potentials quenched from the melt and DFT then relaxed. One cell's values scatter about the glass's. Springs kept the hot anions from pairing. So fast a quench leaves more disorder than a real glass has, and the composition may really crystallise or unmix. VASP then calculated the cells in r²SCAN+rVV10 at one k-point, without spin. A cell counts as relaxed if no force is over 0.15 eV/Å. A learned potential proposes how the ions follow a strain or a field, and directions in which it slides are pinned. That can leave one cell's modulus a fifth too high. The moduli are Voigt's averages, an upper bound. Neighbours are counted within 1.32 times the cation's usual distance to its three nearest anions, and their means are over the cations. The mean bond length averages each kind of bond's median. The formation energy is from the elements' crystals and molecules, whose runs had their own cutoff and k-meshes, with no correction. The electrons' responses are plain r²SCAN's. The spectrum is of independent electrons on a finer mesh, with the empty bands raised by HSE06's shift. Tauc's line is fitted where α is 30,000 to 200,000 per cm, and no gap is given where it ends well below the cells' lowest transitions. The index is at 633 nm, from ε∞ in a finite field, with that spectrum's dispersion.", "check_against_measurements": {"summary": "Against measurements on dense films and bulk glasses of oxides and oxynitrides, this method's mean error, and its root-mean-square error in a change, were: density 1% low and 5% (45 cases); Young's modulus 18% low and 21% (29 cases); index 1% high and 3% (34 cases); dielectric constant κ 3% low and 37% (76 cases); Tauc gap 13% low and 23% (31 cases, and 1 with no value). Over amorphous materials of all sorts, they were 1% high and 2% for 50 bond lengths, and 1% high and 13% for 53 coordination numbers. No formation energy or thermal conductivity was compared.", "properties": {"density": {"bar": "met", "least_change_taken_as_resolved": "12%"}, "Young's modulus": {"bar": "missed, with an error in a change of 21% (23% among films), against a bar of 11% and 64% for predicting no change", "least_change_taken_as_resolved": "26%"}, "refractive index": {"bar": "missed, with an error in a change of 4.1% among films, against a bar of 3.5% and 19% for predicting no change", "least_change_taken_as_resolved": "7%"}, "dielectric constant κ": {"bar": "missed, with an error in a change of 37% (45% among films), against a bar of 15% and 90% for predicting no change", "least_change_taken_as_resolved": "57%"}, "Tauc gap": {"bar": "missed, with an error in a change of 23%, against a bar of 9% and 39% for predicting no change", "least_change_taken_as_resolved": "26%"}, "mean bond length": {"bar": "missed, with an error in a change of 2.7% among films, against a bar of 2% and 22% for predicting no change", "least_change_taken_as_resolved": "4%"}, "mean coordination number": {"bar": "missed, with an error in a change of 13% (15% among films), against a bar of 10% and 69% for predicting no change", "least_change_taken_as_resolved": "17%"}}}, "atoms_in_the_cell": {"Al": 6, "O": 65, "Ti": 28}, "density_g_per_cm3": 3.824, "youngs_modulus_gpa": 145.132, "mean_coordination": 5.588, "mean_bond_length_angstrom": 1.917, "formation_energy_ev_per_atom": -3.274, "bulk_modulus_gpa": 124.759, "shear_modulus_gpa": 55.559, "failures": [], "structure_from_the_learned_potential": {"cubic_cell_side_angstrom": 10.356, "positions_angstrom": {"Al": [[2.282, 7.916, 3.955], [7.849, 8.859, 0.485], [2.908, 2.181, 4.051], [5.146, 9.034, 8.467], [4.116, 4.828, 4.012], [9.334, 4.965, 7.257]], "O": [[7.6, 1.789, 3.625], [4.971, 0.71, 1.248], [7.79, 9.581, 4.536], [3.845, 8.672, 3.343], [8.18, 3.545, 7.194], [7.626, 7.258, 10.037], [5.793, 2.41, 6.323], [10.155, 0.828, 8.631], [5.931, 7.458, 7.967], [8.178, 1.105, 6.58], [1.488, 9.573, 3.831], [5.669, 9.635, 6.666], [5.115, 5.387, 2.652], [2.897, 6.224, 3.992], [0.629, 4.528, 0.176], [6.019, 7.839, 4.756], [2.597, 3.893, 4.519], [0.942, 8.727, 7.645], [0.171, 3.629, 8.006], [10.151, 9.887, 5.674], [2.259, 0.608, 7.213], [7.007, 4.854, 0.407], [9.984, 4.859, 5.508], [8.789, 8.584, 2.168], [2.408, 2.568, 9.979], [7.477, 5.889, 6.938], [2.627, 1.558, 2.416], [2.935, 5.354, 8.947], [3.685, 8.515, 0.689], [7.678, 6.193, 2.834], [9.4, 8.819, 9.742], [3.567, 0.693, 4.94], [8.876, 2.818, 10.063], [6.766, 2.35, 1.324], [3.079, 3.13, 7.63], [6.291, 8.14, 1.899], [2.297, 0.186, 9.751], [1.247, 1.763, 4.839], [5.126, 6.417, 10.255], [8.697, 5.31, 9.035], [5.613, 0.035, 3.527], [0.416, 5.294, 3.208], [1.187, 7.238, 10.016], [9.659, 0.595, 3.133], [0.672, 10.013, 0.953], [7.977, 0.318, 0.86], [3.124, 8.575, 5.711], [6.317, 9.443, 9.862], [4.886, 4.891, 5.661], [4.634, 2.909, 3.573], [0.135, 2.145, 1.42], [2.765, 5.84, 1.215], [8.296, 8.575, 7.122], [3.538, 8.105, 8.394], [10.117, 6.593, 7.595], [0.989, 7.321, 5.267], [9.535, 6.246, 0.924], [8.794, 3.84, 2.32], [5.581, 4.621, 8.121], [7.128, 1.665, 8.782], [1.151, 7.676, 2.456], [8.643, 7.194, 4.934], [2.484, 5.796, 6.577], [7.463, 4.294, 4.715], [4.833, 0.607, 8.613]], "Ti": [[5.848, 1.787, 2.84], [8.848, 4.464, 0.496], [4.753, 9.26, 1.862], [4.672, 9.561, 4.874], [3.276, 6.866, 10.2], [6.95, 7.65, 6.403], [7.548, 7.955, 3.538], [0.983, 6.077, 1.556], [6.401, 0.955, 0.008], [8.736, 1.833, 1.95], [1.673, 1.381, 0.981], [9.859, 8.074, 6.271], [6.764, 5.993, 8.998], [1.417, 5.316, 4.878], [9.012, 2.262, 8.316], [2.364, 7.628, 7.053], [8.725, 0.608, 4.814], [6.157, 6.123, 1.51], [0.155, 9.325, 2.491], [6.424, 1.027, 7.166], [1.604, 0.224, 5.471], [6.584, 4.171, 6.293], [0.64, 9.751, 9.232], [1.613, 3.999, 9.148], [3.121, 1.345, 8.512], [3.888, 4.682, 7.366], [8.843, 5.063, 3.836], [9.744, 6.992, 9.516]]}}, "structure_relaxed_by_dft": {"cubic_cell_side_angstrom": 10.335, "positions_angstrom": {"Al": [[2.277, 7.894, 3.955], [7.851, 8.871, 0.449], [2.898, 2.165, 4.079], [5.134, 9.02, 8.454], [4.1, 4.802, 4.025], [9.31, 4.96, 7.25]], "O": [[7.575, 1.775, 3.606], [4.941, 0.712, 1.256], [7.797, 9.555, 4.486], [3.83, 8.65, 3.33], [8.166, 3.533, 7.183], [7.663, 7.275, 9.961], [5.797, 2.394, 6.302], [10.172, 0.854, 8.646], [5.905, 7.436, 7.947], [8.188, 1.086, 6.556], [1.491, 9.554, 3.842], [5.642, 9.614, 6.66], [5.076, 5.355, 2.654], [2.877, 6.196, 3.992], [0.626, 4.524, 0.201], [6.001, 7.826, 4.734], [2.586, 3.87, 4.548], [0.935, 8.726, 7.595], [0.175, 3.648, 7.996], [10.117, 9.84, 5.645], [2.281, 0.567, 7.225], [6.987, 4.875, 0.403], [9.949, 4.855, 5.507], [8.764, 8.575, 2.128], [2.397, 2.572, 9.958], [7.478, 5.867, 6.922], [2.611, 1.58, 2.435], [2.949, 5.336, 8.938], [3.678, 8.507, 0.676], [7.649, 6.179, 2.79], [9.412, 8.832, 9.716], [3.545, 0.672, 4.942], [8.846, 2.821, 10.061], [6.721, 2.367, 1.295], [3.096, 3.113, 7.607], [6.266, 8.118, 1.884], [2.321, 0.188, 9.756], [1.224, 1.754, 4.877], [5.128, 6.427, 10.223], [8.679, 5.293, 9.02], [5.604, 0.036, 3.534], [0.409, 5.268, 3.207], [1.219, 7.249, 9.965], [9.652, 0.602, 3.108], [0.695, 9.985, 0.962], [7.939, 0.339, 0.856], [3.127, 8.508, 5.692], [6.308, 9.43, 9.839], [4.882, 4.903, 5.668], [4.625, 2.9, 3.607], [0.13, 2.123, 1.39], [2.771, 5.831, 1.213], [8.258, 8.535, 7.066], [3.527, 8.101, 8.373], [10.102, 6.588, 7.585], [0.975, 7.288, 5.24], [9.531, 6.254, 0.924], [8.766, 3.829, 2.314], [5.586, 4.599, 8.117], [7.136, 1.648, 8.751], [1.145, 7.658, 2.459], [8.636, 7.134, 4.858], [2.454, 5.771, 6.582], [7.439, 4.295, 4.694], [4.839, 0.621, 8.622]], "Ti": [[5.82, 1.781, 2.834], [8.825, 4.474, 0.515], [4.745, 9.251, 1.857], [4.65, 9.521, 4.863], [3.243, 6.881, 10.176], [6.902, 7.599, 6.383], [7.533, 7.94, 3.501], [0.992, 6.05, 1.571], [6.36, 0.98, 0.0], [8.707, 1.851, 1.92], [1.681, 1.382, 0.986], [9.837, 8.055, 6.245], [6.737, 5.966, 8.988], [1.403, 5.294, 4.885], [8.997, 2.256, 8.316], [2.343, 7.595, 7.053], [8.716, 0.623, 4.768], [6.11, 6.108, 1.515], [0.157, 9.302, 2.496], [6.445, 1.005, 7.136], [1.592, 0.206, 5.488], [6.577, 4.14, 6.274], [0.684, 9.73, 9.217], [1.604, 4.011, 9.141], [3.127, 1.355, 8.506], [3.89, 4.671, 7.363], [8.817, 5.095, 3.847], [9.699, 6.988, 9.495]]}}, "run_times": ["melt and quench on the learned potential PET-MAD-S 1.6 (with VASP's single points, to correct its pressure), 6 runs (99 atoms): 7,193 to 10,864 s each on 4 vCPUs (AMD EPYC).", "r²SCAN+rVV10 relaxation in VASP, 6 runs (99 atoms): 450 to 2,067 s each on 16 vCPUs (AMD EPYC, Intel Xeon).", "r²SCAN response to a field in VASP, 4 runs (99 atoms): 736 to 1,380 s each on 16 vCPUs (AMD EPYC, Intel Xeon).", "r²SCAN+rVV10 force constants in VASP, 4 runs (99 atoms): 692 to 1,375 s each on 16 vCPUs (AMD EPYC).", "r²SCAN+rVV10 elastic constants in VASP, 6 runs (99 atoms): 1,104 to 3,248 s each on 16 vCPUs (AMD EPYC, Intel Xeon).", "HSE06 levels in VASP, 4 runs (99 atoms): 232 to 414 s each on 16 vCPUs (AMD EPYC, Intel Xeon).", "r²SCAN optical spectrum in VASP, 4 runs (99 atoms): 473 to 769 s each on 16 vCPUs (AMD EPYC, Intel Xeon)."]}